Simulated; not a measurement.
{"formula": "Sn2P2Se6", "space_group": "Pc", "property": "spontaneous polarisation and its reversal", "method": {"name": "r²SCAN+rVV10, by the Berry phase along a path from a relaxed non-polar structure, at 0 K", "program": "The DFT code, with our own scripts for that structure, the path, the branch and the barrier", "known_error": "In our tests on 22 ferroelectric phases, the polarisation at 0 K was typically 28% from the one measured at finite temperature and usually too high, by half or more in all five with barriers under 5 meV per atom. At worst it was 6.6 times the measured one in SrBi₂Ta₂O₉ and 3.5 times in Sn₂P₂S₆, or 1.9 and 2.3 times other published values, which we took up only after seeing those misses. No measurement tests the barrier or the field."}, "notes": ["The polarisation is the change from the reference, a non-polar structure halfway to the reversed crystal, on the one branch that the Berry phase follows over 6 points of a path from there to the crystal, which are interpolated and not relaxed. It is the charge that this route carries, and one that moves other atoms, or turns whole molecules, can give another size or the opposite sign.", "The components add as vectors along the cell's oblique axes, and so aren't projections.", "The reference was relaxed with its symmetry held, and is given with its own axes, origin and order of sites.", "The shifts of the crystal's sites run from the reference to the crystal, and are measured from the mean of the Se atoms.", "The ideal field comes from the path's steepest slope of the energy against the polarisation, with the whole crystal turning over at once. Real crystals switch at far lower fields, by moving the walls between domains, if they don't break down first.", "Of three far references that were found, DFT was given only the two that a learned potential, PET-OMat, chose after relaxing each itself. No value here is the potential's.", "References were sought only in the crystal's primitive cell. An antipolar order that needs a larger cell wasn't tried, and could lie far lower, even below the crystal.", "Where a cation has a lone pair, as Pb, Bi and Sn can, r²SCAN can greatly overstate the polar distortion, as it did in PbTiO₃ and Sn₂P₂S₆.", "The values leave out spin–orbit coupling.", "The remaining notes are on the crystal's structure and ground state.", "The gap in r²SCAN+rVV10 is typically 20 to 30% too narrow, by our tests."], "caution": "Some of these results are doubtful; see the notes after them.", "values": {"spontaneous_polarisation_μC_per_cm2": 27.8, "switching_barrier_upper_bound_meV_per_atom": 7.4, "polar_well_depth_upper_bound_meV_per_atom": 2.3, "ideal_switching_field_upper_bound_MV_per_cm": 6.5, "its_components_along_the_axes_μC_per_cm2": {"a": 12.8, "c": 33.0}, "quanta_between_branches_μC_per_cm2": {"a": 21.0, "c": 36.5}, "shifts_along_the_polarisation_Å": {"Sn1": 0.82, "Sn2": 0.09, "P1": 0.05, "P2": -0.02, "Se1": -0.07, "Se2": 0.05, "Se3": -0.05, "Se4": 0.03, "Se5": 0.05, "Se6": 0.0}, "reference_band_gap_eV": 1.36, "reference_energy_above_the_crystal_meV_per_atom": 2.3, "reference_structure": {"space_group": "P2_1/c", "cell": {"a": 6.852, "b": 7.672, "c": 11.91, "beta": 124.36}, "sites": [["Sn", "4e", 0.2482, 0.128, 0.2892], ["P", "4e", 0.1224, 0.6062, 0.0673], ["Se", "4e", 0.1048, 0.188, 0.9412], ["Se", "4e", 0.2911, 0.6985, 0.9646], ["Se", "4e", 0.3783, 0.0065, 0.7669]]}}, "structure": {"cell": {"a": 6.867, "b": 7.735, "c": 11.946, "beta": 124.34}, "sites": [["Sn", "2a", 0, 0.119, 0], ["Sn", "2a", 0.4584, 0.3644, 0.5079], ["P", "2a", 0.0752, 0.3597, 0.6459], ["P", "2a", 0.3231, 0.1463, 0.7748], ["Se", "2a", 0.094, 0.0602, 0.2617], ["Se", "2a", 0.3137, 0.4429, 0.1558], ["Se", "2a", 0.481, 0.0552, 0.6674], ["Se", "2a", 0.5696, 0.2519, 0.9772], ["Se", "2a", 0.8276, 0.2421, 0.4472], ["Se", "2a", 0.9042, 0.4529, 0.7437]], "relaxed_in": "r²SCAN+rVV10", "starting_structure": "a calculated one from the Materials Project"}, "ground_state": {"method": "r²SCAN+rVV10", "program": "dft", "energy_above_hull_meV_per_atom": 10, "magnetic_order": "none"}, "notes_on_the_results": {"notes": ["Those differ slightly, which adds to the error of any difference between the runs, and can by itself fail a check.", "The path has a hump, 43% of the way from the crystal to the reference. It may be far smaller or absent on a better path, and another route could be easier. Without the hump, the barrier would be the reference's own height.", "The path has a gap at every point that was calculated.", "The search went on to far references, which take a large shear, or a shift of over 1.2 Å for some atom or 0.56 Å as a root mean square. Their paths' values are printed only for comparison, since a real crystal may well not switch by so long a route.", "A far one, in space group C2/m, lies 224 meV per atom above the crystal. Its unrelaxed path's barrier is 224 meV per atom, and it carries 27.8 μC/cm².", "A far one, in space group P2/c, lies 304 meV per atom above the crystal. It gives no polarisation, since it has no gap, or one under 0.15 eV, in r²SCAN+rVV10 (whose gaps are usually too narrow)."]}, "run_times": {"this_property": ["r²SCAN+rVV10 relaxation, 7 runs (20 atoms): from 18 s (16 k-points, 7 steps) to 99 s (24 k-points, 20 steps) on 16 vCPUs, summing to 4.7 min.", "r²SCAN+rVV10 single point, 2 runs: 13 s (10 atoms, 160 k-points) and 20 s (20 atoms, 72 k-points) on 16 vCPUs (Intel Xeon).", "r²SCAN+rVV10 single point with band energies, 8 runs: from 8 s (10 atoms, 32 k-points, bands at 78 k-points) to 42 s (20 atoms, 40 k-points, bands at 88 k-points) on 16 vCPUs, summing to 2.9 min.", "r²SCAN+rVV10 single point with band energies, 2 runs (10 atoms, 32 k-points): 18 s (bands at 42 k-points) and 22 s (bands at 15 k-points) on 4 vCPUs (Intel Xeon).", "r²SCAN+rVV10 single point with Berry-phase polarisation, 19 runs (20 atoms): from 10 s to 41 s (both of those: 60 k-points) on 16 vCPUs, summing to 8.8 min.", "The learned potential PET-OMat, screening of polarisation-switching paths (20 atoms, 3 paths): 27 s on 4 vCPUs (AMD EPYC).", "r²SCAN+rVV10 single point with Berry-phase polarisation, 4 runs (20 atoms, 48 k-points): 75 s to 3.4 min each on 16 vCPUs (Intel Xeon), summing to 9.7 min.", "r²SCAN+rVV10 single point with Berry-phase polarisation, stopped by an error, 2 runs (20 atoms, 48 k-points): 5.0 to 5.2 min each on 16 vCPUs (Intel Xeon).", "Together these used 9.9 vCPU-hours."]}}